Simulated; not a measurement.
{"formula": "Ca2MgFe(CO3)4", "space_group": "P-1", "property": "lattice thermal conductivity", "of": {"temperature_K": 600}, "method": {"name": "the phonons' Boltzmann equation with three-phonon, four-phonon and isotope scattering but none by spins, and wave-like tunnelling between branches, on forces from r²SCAN+U", "program": "The DFT code, phono3py 4.13 and FourPhonon 1.3, with our own scripts for the force constants", "known_error": "In our test of r²SCAN near 300 K on 7 crystals with such strongly damped phonons, it was typically a factor of 1.4 from the measured value, and mostly too low. None of those was a metal or a magnet, or held hydrogen."}, "notes": ["Ca and Mg are ordered here on sites with like surroundings, over which a real sample may mix them at random. The conductivity is the ordered model's. Scattering by disorder is left out, so the disordered alloy's may be several times lower, above all where it mixes unlike masses.", "The conductivity is a mean over directions, for the perfect lattice as it is at 0 K, whether or not that survives to this temperature.", "The force constants were fitted to the forces in 142 randomly displaced supercells, with Born charges found by perturbation theory with PBEsol+U, on the crystal as relaxed in that, with a U of 3.5 eV on Fe.", "The forces are those of the ferromagnetic state that was calculated, at 0 K. Heat that the spins carry is left out, and so is their scattering of phonons. That scattering would lower the lattice's part, above all where the spins are disordered. In our test at 300 K, MnF₂, MnO and MnTe, and NiO and Fe₂O₃ with a U, came out at 0.7 to 1.4 times their measured conductivities, but Cr₂O₃ at 3.4 times.", "The strongest bonds set the cubic forces' share, which says little of a loosely held atom.", "The carriers' medians are weighted by the heat that each mode carries, and that of the free path needn't be the product of the other two. These medians follow whichever modes still carry the heat, so more scattering can raise them.", "Branches are counted from the lowest at each wavevector.", "The phonons' mesh has 315 wavevectors, and a listed mode's share of the heat is that of all its equivalent wavevectors together. The modes nearest Γ also stand for the longer waves that the mesh misses, so their shares, and those of the lowest frequencies, depend on the mesh. The four-phonon rates are sampled at random, so the lifetime and share of a mode that is scattered mostly that way can be far off.", "Tunnelling between branches is in the conductivity, and is left out of the shares of the heat and of the medians.", "An element's sites are numbered in the order in which the structure lists them.", "The heat capacity and the diffusivity too are the vibrations' alone.", "Wavevectors q are in the reciprocal axes of the conventional cell.", "The remaining notes are on the crystal's structure and ground state.", "In our tests on oxides, the gap in r²SCAN with a U missed measured ones by 0.5 eV on average, and was about as often too wide as too narrow.", "r²SCAN+U can choose the wrong magnetic order, or give one to a crystal that really has none."], "caution": "Some of these results are doubtful; see the notes after them.", "values": {"conductivity_W_per_m_K": 2.3, "conductivity_by_axis_W_per_m_K": {"a": 2.5, "b": 2.0, "c": 2.2}, "principal_conductivities_W_per_m_K": [1.9, 2.4, 2.5], "isotopically_pure_conductivity_W_per_m_K": 2.3, "conductivity_in_100_nm_grains_W_per_m_K": 2.1, "conductivity_by_axis_within_one_100_nm_grain_W_per_m_K": {"a": 2.3, "b": 1.9, "c": 2.0}, "frequency_below_which_heat_is_carried_in_100_nm_grains_cm-1": {"50%": 82, "90%": 237}, "percent_of_heat_by_the_lowest_three_branches_in_100_nm_grains": 62, "lattice_thermal_diffusivity_mm2_per_s": 0.72, "isochoric_heat_capacity_MJ_per_m3_K": 3.17, "heat_carriers": {"median_free_path_nm": 5.8, "median_speed_km_per_s": 3.6, "median_lifetime_ps": 1.4, "percent_of_heat_capacity_that_carries_half_the_heat": 0.87}, "frequency_below_which_heat_is_carried_cm-1": {"50%": 76, "90%": 222}, "percent_of_heat_by_frequency_cm-1": {"0 to 50": 26, "50 to 100": 40, "100 to 150": 15, "150 to 200": 7, "200 to 250": 4, "250 to 300": 3, "300 to 350": 1, "over 350": 4}, "percent_of_heat_by_branch": {"1": 24, "2": 25, "3": 16, "4": 7, "5": 3, "6": 2, "7 to 60": 22}, "modes_that_carry_the_most_heat": [{"branch": 3, "at": "q = (0, 0, 1/5)", "equivalent_wavevectors": 2, "frequency_cm-1": 63, "speed_km_per_s": 7.3, "lifetime_ps": 3.7, "percent_of_heat": 3.2}, {"branch": 2, "at": "q = (0, 1/7, 0)", "equivalent_wavevectors": 2, "frequency_cm-1": 29, "speed_km_per_s": 4.0, "lifetime_ps": 13, "percent_of_heat": 3.0}, {"branch": 3, "at": "q = (1/9, 0, 0)", "equivalent_wavevectors": 2, "frequency_cm-1": 60, "speed_km_per_s": 7.6, "lifetime_ps": 3.1, "percent_of_heat": 2.5}, {"branch": 3, "at": "q = (0, 1/7, −1/5)", "equivalent_wavevectors": 2, "frequency_cm-1": 63, "speed_km_per_s": 6.0, "lifetime_ps": 4.2, "percent_of_heat": 2.4}, {"branch": 1, "at": "q = (0, 1/7, 0)", "equivalent_wavevectors": 2, "frequency_cm-1": 24, "speed_km_per_s": 3.6, "lifetime_ps": 12, "percent_of_heat": 2.3}, {"branch": 2, "at": "q = (1/9, 0, 0)", "equivalent_wavevectors": 2, "frequency_cm-1": 35, "speed_km_per_s": 5.0, "lifetime_ps": 5.2, "percent_of_heat": 1.8}, {"branch": 1, "at": "q = (0, 0, 1/5)", "equivalent_wavevectors": 2, "frequency_cm-1": 33, "speed_km_per_s": 4.4, "lifetime_ps": 4.6, "percent_of_heat": 1.4}, {"branch": 1, "at": "q = (1/9, −1/7, 1/5)", "equivalent_wavevectors": 2, "frequency_cm-1": 37, "speed_km_per_s": 4.9, "lifetime_ps": 4.7, "percent_of_heat": 1.4}], "heat_capacity_weighted_anharmonic_linewidth_percent_of_frequency": 5.4, "that_linewidth_without_four_phonon_scattering_percent": 3.3, "cubic_forces_at_classical_thermal_displacements_percent_of_harmonic": 18, "four_phonon_percent_of_heat_carrying_phonons_scattering": 29, "tunnelling_percent_of_conductivity": 35}, "structure": {"cell": {"a": 4.834, "b": 6.027, "c": 7.738, "alpha": 106.51, "beta": 90.07, "gamma": 90.61}, "sites": [["Ca", "1a", 0, 0, 0], ["Ca", "1h", 0.5, 0.5, 0.5], ["Mg", "1b", 0, 0, 0.5], ["Fe", "1e", 0.5, 0.5, 0], ["C", "2i", 0.0019, 0.4863, 0.755], ["C", "2i", 0.5004, 0.0125, 0.7413], ["O", "2i", 0.1137, 0.3449, 0.6172], ["O", "2i", 0.1543, 0.6169, 0.8805], ["O", "2i", 0.2355, 0.0032, 0.2737], ["O", "2i", 0.2624, 0.4963, 0.2351], ["O", "2i", 0.342, 0.8876, 0.6172], ["O", "2i", 0.3928, 0.1472, 0.8848]], "relaxed_in": "r²SCAN+U (U = 2.5 eV on Fe)", "starting_structure": "a calculated one from the Materials Project"}, "ground_state": {"method": "r²SCAN+U", "program": "dft", "energy_above_hull_meV_per_atom": 1, "magnetic_order": "ferromagnetic", "kind_of_order_is_decided_in_this_method": false}, "notes_on_the_results": {"notes": ["Those differ slightly, which adds to the error of any difference between the runs, and can by itself fail a check.", "The direction of the lowest principal value lies 29° from b.", "The conductivity would be 35% higher without four-phonon scattering, and unchanged in the relaxation-time approximation.", "Our own correction for the longest sound waves, which phono3py's mesh samples poorly, gives 10% of the conductivity.", "The grains' walls are taken to scatter every phonon. The conductivity in grains includes 0.80 W/(m K) of tunnelling, which was calculated again with the walls' scattering added to the modes' widths. The values by axis within one grain include tunnelling.", "Tunnelling isn't calculated again for the mean values without four-phonon scattering and with one isotope of each element, but is held at 0.80 W/(m K).", "By the fitted force constants, the lowest optical mode at Γ is 71 cm⁻¹, with 42% of its kinetic energy on O (12% on O2 and 11% on O5), 31% on Ca (18% on Ca1 and 13% on Ca2) and 15% on Fe; and the lowest mode of the waves that double the cell, at q = (1/2, 1/2, 0), is 71 cm⁻¹, with 42% of its kinetic energy on O (13% on O1 and 10% on O6), 32% on Ca (19% on Ca2 and 13% on Ca1) and 15% on Fe. A mode can be low because its atoms are heavy, so these shares needn't show which atom is held most loosely.", "At 600 K its phonons are strongly damped. Heat then also shifts their frequencies, which is left out, and can change the value by a third or more.", "A separate calculation of its harmonic spectrum, by frozen waves, found no imaginary mode at its own wavevectors.", "The remaining notes are on the crystal's structure and ground state.", "The magnetic order is undecided, since the lowest states are too close to rank with confidence.", "The gap depends on the order: in r²SCAN+U and on the same k-points, another state, with opposed spins and no net moment, has a gap that is 0.09 eV wider."]}, "run_times": {"this_property": ["Drawing of randomly displaced supercells: 4 s on 4 vCPUs (AMD EPYC).", "r²SCAN+U single point, 142 runs (spin-polarised): from 17 s (60 atoms, 4 k-points) to 5.3 min (100 atoms, 2×2×2 k-mesh) on 16 vCPUs (AMD EPYC), summing to 3.3 h.", "r²SCAN+U single point, 4 runs (spin-polarised): from 12 min (80 atoms, 4 k-points) to 27 min (80 atoms, 2×2×2 k-mesh) on 16 vCPUs (AMD EPYC), summing to 66 min.", "PBEsol+U single point, 4 runs (20 atoms, spin-polarised): from 12 s (24 k-points, light settings) to 29 s (48 k-points) on 4 vCPUs (AMD EPYC), summing to 78 s.", "PBEsol+U single point (20 atoms, 192 k-points, spin-polarised): 24 s on 16 vCPUs (AMD EPYC).", "PBEsol+U search for the lowest filling of the orbitals, 2 runs (20 atoms, 18 k-points, spin-polarised, light settings): 13 to 18 s each on 4 vCPUs (AMD EPYC).", "PBEsol+U relaxation (20 atoms, 48 k-points, spin-polarised, 6 steps): 16 s on 16 vCPUs (AMD EPYC).", "PBEsol+U single point with band energies, 3 runs (20 atoms, 192 k-points, spin-polarised): from 23 s (bands at 54 k-points) to 32 s (bands at 188 k-points) on 16 vCPUs (AMD EPYC), summing to 79 s.", "PBEsol+U DFPT permittivity and Born charges with their ground state (20 atoms, 48 k-points, further k-points of its own for the field's response, spin-polarised): 2.0 min on 16 vCPUs (AMD EPYC).", "phono3py and FourPhonon, phonon Boltzmann transport with three-phonon scattering and randomly sampled four-phonon processes, after a fit of force constants to given forces (20 atoms, 315 three-phonon q-points): 14 min on 16 vCPUs (AMD EPYC).", "Together these used 75 vCPU-hours."]}}